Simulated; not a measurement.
{"formula": "ScTa4B6", "space_group": "Cmmm", "property": "surface energy and work function", "of": {"face": "(0 0 1)", "termination": "half a plane of Ta2B4, with ScTa2B2 at 1.66 Å beneath it as cut"}, "method": {"name": "r²SCAN on a slab", "program": "dft", "known_error": "In our r²SCAN tests, work functions were 0.2 eV too low on average and up to 0.7 (37 faces of 16 crystals), and five elements' mean surface energies within 21% of measurement; compounds' are untested."}, "notes": ["The surface stress is rough: in our test on one face of a metal, it went from 0.8 to 1.9 N/m with the mesh and the thickness.", "The cut leaves half of one plane on each side, and a face that ends in a whole plane can have very different values.", "The cut breaks 33.5 Ta–B (2.38 to 2.44 Å), 28.0 Ta–Ta (2.92 to 3.33 Å), 16.8 Sc–B (2.46 to 2.52 Å), 2.8 B–B (1.83 Å) and 2.8 Sc–Sc (3.33 Å) bonds per nm², for the two new faces together.", "The slab is bare and stoichiometric. A learned potential (PET-OMat) chose its cut and starting positions, from which r²SCAN relaxed it. A reconstruction may have been missed, and no other thickness was tried.", "The values leave out spin–orbit coupling."], "caution": "Some of these results are doubtful; see the notes after them.", "structure": {"cell": {"a": 3.139, "b": 22.796, "c": 3.327}, "sites": [["Sc", "2a", 0, 0, 0], ["Ta", "4i", 0, 0.3849, 0], ["Ta", "4j", 0, 0.1946, 0.5], ["B", "4i", 0, 0.2731, 0], ["B", "4j", 0, 0.0828, 0.5], ["B", "4j", 0, 0.4598, 0.5]], "relaxed_in": "r²SCAN", "starting_structure": "a calculated one, made by putting other elements into a structure from the Materials Project or the Crystallography Open Database and relaxing it with the learned potential PET-OMat", "slab": {"atoms": 44, "thickness_A": 13.3, "surface_cell": {"a": 3.14, "b": 11.51, "gamma": 97.8}}}, "values": {"surface_energy_J_per_m2": 4.08, "work_function_eV": 4.33, "tensile_surface_stress_averaged_over_directions_N_per_m": 2.6, "outer_atoms_move_out_from_slab_middle_A": {"Ta": -0.12, "B": {"least": 0.01, "greatest": 0.5}}}, "ground_state": {"method": "r²SCAN", "program": "dft", "energy_above_hull_meV_per_atom": 0, "magnetic_order": "none"}, "notes_on_the_results": {"notes": ["Relaxing moves B atoms by up to 2.2 Å, so the values are of a face that has rearranged, and may no longer end as it was cut.", "Another cut of this face gives 4.24 J/m², as the mean of its two sides."]}, "run_times": {"this_property": ["The learned potential PET-OMat, first guess at the structure, which DFT may not use (11 atoms): 9 s on 4 vCPUs (AMD EPYC).", "The learned potential PET-OMat, screening and relaxations of candidate slabs, 4 runs (at most 112 atoms): from 27 s (1 face) to 3.6 min (15 faces) on 16 vCPUs (Intel Xeon), summing to 5.8 min.", "r²SCAN relaxation in a fixed cell, 6 runs (cell with vacuum): from 7 s (11 atoms, 132 k-points, 5 steps) to 1.7 min (88 atoms, 24 k-points, 6 steps) on 16 vCPUs (AMD EPYC), summing to 6.1 min.", "r²SCAN single point (11 atoms, 306 k-points, cell with vacuum): 55 s on 4 vCPUs (Intel Xeon).", "r²SCAN single point, 9 runs: from 17 s (11 atoms, 1,836 k-points) to 1.7 min (88 atoms, 54 k-points, cell with vacuum) on 16 vCPUs, summing to 7.7 min.", "Together these used 5.3 vCPU-hours.", "These runs were for 6 cuts of its faces together."]}}